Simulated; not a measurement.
{"formula": "CrTi3Sb2(PO4)6", "space_group": "P1", "property": "magnetic ground state among collinear orders", "method": {"name": "r²SCAN+U (U = 1 eV on Cr and 1.4 eV on Ti)", "program": "dft", "known_error": "On oxides and halides with a U in our tests, it told rightly whether a magnet has a net moment or is an antiferromagnet in 158 of 184, missed measured ordered moments by 0.3 μB on average, and gave an order to 10 of 11 that really have none. Its competing phases and elements may have used any of our builds. Put on one zero, their energies agreed within 0.13 meV per atom in nine of ten, but about one magnetic run in fifty ended in another state."}, "notes": ["The moments are spins alone, and a site's is that within a sphere whose radius is about 0.4 of its atom's shortest bond.", "A label such as Ti1 counts that element's sites, in the structure's order.", "The values with spin–orbit coupling rest on a further run, with no atom moved and the spins started along c. All the others leave it out.", "In our tests on oxides, the gap in r²SCAN with a U missed measured ones by 0.5 eV on average, and was about as often too wide as too narrow.", "With a U, an order of the d orbitals can distort a crystal far more than it really does."], "caution": "Some of these results are doubtful; see the notes after them.", "values": {"magnetic_order": "ferrimagnetic", "kind_of_order_is_decided_in_this_method": false, "net_moment_μB_per_formula_unit": 2.0, "magnetisation_T": 0.05, "site_moments_μB": {"Cr": [2.36, -2.36], "Ti1": 0.04, "Ti2": 0.08, "Ti3": [0.7, -0.7], "Sb1": 0.35, "O6": [0.03, -0.03]}, "with_spin_orbit": {"sizes_of_spin_moments_μB": {"Cr": 2.35, "Ti": {"from": 0.04, "to": 0.7}, "Sb": {"from": 0.0, "to": 0.34}}, "net_spin_moment_μB_per_formula_unit": 1.98}, "without_it_on_the_same_k_points": {"sizes_of_spin_moments_μB": {"Cr": 2.35, "Ti": {"from": 0.04, "to": 0.7}, "Sb": {"from": 0.0, "to": 0.35}}, "net_spin_moment_μB_per_formula_unit": 2.0}, "list_of_orders": [{"order": "the ground state's order (spins opposed in none of the Cr–Ti3 pairs at 4.84 Å, none at 4.97 Å and all at 6.89 Å)", "energy_meV_per_magnetic_atom": -1.1}, {"order": "spins opposed in none of the Cr–Ti3 pairs at 4.84 Å, all at 4.97 Å and none at 6.89 Å", "energy_meV_per_magnetic_atom": -1.1}, {"order": "spins opposed in none of the Cr–Ti3 pairs at 4.84 Å, all at 4.97 Å and all at 6.89 Å", "energy_meV_per_magnetic_atom": -0.8}, {"order": "spins opposed in all of the Cr–Ti3 pairs at 4.84 Å, none at 4.97 Å and none at 6.89 Å", "energy_meV_per_magnetic_atom": -0.6}, {"order": "parallel spins", "energy_meV_per_magnetic_atom": 0}]}, "structure": {"cell": {"a": 8.379, "b": 8.383, "c": 9.039, "alpha": 63.2, "beta": 62.79, "gamma": 60.21}, "sites": [["Cr", "1a", 0, 0, 0], ["Ti", "1a", 0.1912, 0.2062, 0.4179], ["Ti", "1a", 0.4975, 0.5049, 0.5132], ["Ti", "1a", 0.7019, 0.7073, 0.8959], ["Sb", "1a", 0.3286, 0.3284, 0.9493], ["Sb", "1a", 0.8668, 0.8754, 0.3952], ["P", "1a", 0.0997, 0.8159, 0.709], ["P", "1a", 0.3074, 0.5975, 0.2182], ["P", "1a", 0.3862, 0.1041, 0.7103], ["P", "1a", 0.5944, 0.8824, 0.2165], ["P", "1a", 0.8136, 0.3856, 0.7096], ["P", "1a", 0.8678, 0.3132, 0.2243], ["O", "1a", 0.0044, 0.3743, 0.5588], ["O", "1a", 0.0205, 0.3061, 0.278], ["O", "1a", 0.0668, 0.8262, 0.8856], ["O", "1a", 0.086, 0.0118, 0.5693], ["O", "1a", 0.0993, 0.7604, 0.2056], ["O", "1a", 0.2231, 0.0631, 0.8715], ["O", "1a", 0.2966, 0.4082, 0.2471], ["O", "1a", 0.3077, 0.6721, 0.6517], ["O", "1a", 0.3213, 0.602, 0.3796], ["O", "1a", 0.3695, 0.1178, 0.5428], ["O", "1a", 0.3734, 0.3071, 0.6936], ["O", "1a", 0.3961, 0.0331, 0.2701], ["O", "1a", 0.4526, 0.6522, 0.0518], ["O", "1a", 0.583, 0.959, 0.7254], ["O", "1a", 0.621, 0.6897, 0.3591], ["O", "1a", 0.6423, 0.8651, 0.0416], ["O", "1a", 0.6695, 0.3851, 0.6484], ["O", "1a", 0.6778, 0.3261, 0.372], ["O", "1a", 0.7365, 0.5764, 0.7434], ["O", "1a", 0.7513, 0.9477, 0.203], ["O", "1a", 0.8387, 0.2174, 0.8722], ["O", "1a", 0.8508, 0.4588, 0.0531], ["O", "1a", 0.9405, 0.1048, 0.2046], ["O", "1a", 0.9556, 0.7504, 0.7184]], "relaxed_in": "r²SCAN+U (U = 1 eV on Cr and 1.4 eV on Ti)", "starting_structure": "a calculated one from the Alexandria database"}, "ground_state": {"method": "r²SCAN+U", "program": "dft", "energy_above_hull_meV_per_atom": 89}, "notes_on_the_results": {"notes": ["A second start reached a lower form with another magnetic state, so the kind of order isn't decided.", "By their coarse meshes of k-points, the list's energies can be several meV off.", "The crystal's relaxation began in space group R3 with 36 atoms in the primitive cell, and didn't keep that symmetry.", "Started from a learned potential's guess instead, DFT relaxes the crystal into another form, with space group P1 and 13.38 Å³ per atom, which is 17 meV per atom lower, and which the energy above the hull doesn't count. That form is antiferromagnetic, with moments of up to 2.35 μB within atomic spheres.", "Spins are parallel out to 4.97 Å, and opposed in all of the Cr–Ti3 pairs at 6.89 Å and in none of the Cr–Cr pairs at 8.38 Å.", "This is the lowest state found from 17 collinear starts. The list's distances and energies, per magnetic atom, are from rougher runs with fewer k-points, on the structure relaxed from parallel spins. With the two compared states relaxed and with the full k-points, this state lies 1.3 meV per magnetic atom below parallel spins. The list leaves out further states, from −0.5 up. The atoms that count as magnetic here are all of the Cr and 1/3 of the Ti.", "The electrons with a U may settle in several states, and this is the lowest that a search found in this cell. The orbitals with a U have less symmetry than the starting structure, and the atoms were free to follow."]}}